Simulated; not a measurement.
{"formula": "CaMg2WN4", "space_group": "Pmn2_1", "property": "relaxed structure and formation energy", "method": {"name": "r²SCAN", "program": "dft", "known_error": "On compounds other than oxides and halides in our tests, it missed measured formation enthalpies by 0.06 eV per atom and volumes by 1.6% on average. Its competing phases and elements may have used any of our builds. Put on one zero, their energies agreed within 0.13 meV per atom in nine of ten, but about one magnetic run in fifty ended in another state."}, "notes": ["A learned potential took the relaxation's first steps, and DFT finished it. No distortion of lower symmetry was looked for, except any that an order of spins or orbitals brings, so the crystal may be unstable against one.", "The values with spin–orbit coupling rest on a further run, with no atom moved. All the others leave it out.", "The hull is built from a list of measured and predicted phases of these elements, in the same method. Most of those were relaxed by a learned potential and then loosely by DFT, which in a few left the potential's cell as it was.", "In our tests the cohesive energies of 22 transition metals missed by 0.4 eV per atom on average, and a compound carries its elements' errors in proportion.", "A label such as N1 counts that element's sites, in the structure's order.", "The formation energy is relative to fcc Ca, hcp Mg, bcc W and N₂ molecules.", "Our list of phases has no other structure of this formula, so none was compared.", "The gap in r²SCAN is typically 20 to 30% too narrow, by our tests."], "structure": {"cell": {"a": 7.197, "b": 5.845, "c": 5.335}, "sites": [["Ca", "2a", 0, 0.1694, 0], ["Mg", "4b", 0.2469, 0.3308, 0.4832], ["W", "2a", 0, 0.8134, 0.474], ["N", "2a", 0, 0.1323, 0.5401], ["N", "2a", 0, 0.7845, 0.1272], ["N", "4b", 0.2122, 0.6686, 0.5949]], "relaxed_in": "r²SCAN", "before_relaxation": {"source": "a calculated one from the Alexandria database", "space_group": "Pmn2_1", "cell": {"a": 7.222, "b": 5.904, "c": 5.398}, "sites": [["Ca", "2a", 0, 0.1667, 0], ["Mg", "4b", 0.2469, 0.3313, 0.4838], ["W", "2a", 0, 0.8139, 0.4755], ["N", "2a", 0, 0.1322, 0.5434], ["N", "2a", 0, 0.7852, 0.1291], ["N", "4b", 0.2134, 0.6687, 0.5965]]}}, "values": {"formation_energy_eV_per_atom": -1.142, "energy_above_hull_meV_per_atom": 1, "cohesive_energy_eV_per_atom": 5.22, "band_gap_eV": 3.77, "gap_is_direct": false, "least_direct_gap_eV": 3.91, "density_g_per_cm3": 4.86, "volume_Å3_per_atom": 14.03, "magnetic_order": "none", "formation_energy_with_spin_orbit_eV_per_atom": -1.136, "band_gap_with_spin_orbit_eV": 3.76, "least_direct_gap_with_spin_orbit_eV": 3.89, "dimensions_of_bonding": 3, "is_polar": true, "nearest_neighbours_Å": {"W–N": 1.86, "Mg–N": 2.08, "Ca–N": 2.33}, "neighbours": {"Ca": "5 N (4 at 2.33 to 2.46 and 1 at 2.89 Å) [distorted CaN₅ trigonal bipyramid]", "Mg": "4 N (1 at 2.08, 2 at 2.09 and 1 at 2.14 Å) [MgN₄ tetrahedron, angles 104 to 120°]", "W": "4 N (3 at 1.86 and 1 at 1.90 Å) [WN₄ tetrahedron, angles 106 to 112°]", "N1": "1 W at 1.90 Å, 2 Mg at 2.14 Å and 2 Ca at 2.46 and 2.89 Å", "N2": "1 W at 1.86 Å, 2 Mg at 2.09 Å and 1 Ca at 2.35 Å", "N3": "1 W at 1.86 Å, 2 Mg at 2.08 and 2.09 Å and 1 Ca at 2.33 Å"}, "shortest_distances_of_other_pairs_Å": {"Ca–Mg": 3.27, "Ca–W": 3.27, "Mg–W": 3.3, "Mg–Mg": 3.32}, "lowest_mixture_of_other_formulas": [{"formula": "Mg3WN4", "space_group": "Pmn2_1", "share_of_atoms": 0.667, "formation_energy_eV_per_atom": -1.076, "structure_is_from": "OQMD"}, {"formula": "Ca3WN4", "space_group": "Pmn2_1", "share_of_atoms": 0.333, "formation_energy_eV_per_atom": -1.278, "structure_is_from": "OQMD"}], "energy_above_that_mixture_meV_per_atom": 1}, "notes_on_the_results": {"notes": ["Through its 5 N, Ca shares edges with 2 Mg and 1 W, and corners with 2 Ca (Ca–N–Ca 171°), 6 Mg and 3 W. Through its 4 N, Mg shares an edge with 1 Ca, and corners with 3 Ca, 4 Mg (Mg–N–Mg 106 to 121°) and 4 W. Through its 4 N, W shares an edge with 1 Ca, and corners with 3 Ca and 8 Mg.", "No moments survive from a start with parallel spins.", "The band gap is indirect, from the zone-boundary point k = (0, 0.5, 0) to a point near k = (0, 0.07, 0). The least direct gap lies at the zone-boundary point k = (0, 0.5, 0). Here k is in the reciprocal axes of the conventional cell."]}, "run_times": {"relaxation_and_ground_state": ["The learned potential PET-MAD, first guess at the structure, which DFT may not use (16 atoms): 13 s on 4 vCPUs (AMD EPYC).", "r²SCAN single point, 3 runs (16 atoms): from 16 s (48 k-points, spin-polarised) to 28 s (180 k-points) on 4 vCPUs (AMD EPYC), summing to 60 s.", "r²SCAN relaxation (16 atoms, 48 k-points, 5 steps): 23 s on 4 vCPUs (AMD EPYC).", "r²SCAN single point with band energies (16 atoms, 48 k-points, bands at 73 k-points): 10 s on 16 vCPUs (AMD EPYC).", "r²SCAN single point with band energies, 2 runs (16 atoms, 48 k-points): 14 s (bands at 7 k-points) and 21 s (bands at 25 k-points) on 4 vCPUs (AMD EPYC).", "r²SCAN+SOC single point with band energies (16 atoms, 36 k-points, bands at 14 k-points): 14 s on 16 vCPUs (AMD EPYC).", "Together these used 15 vCPU-minutes."]}}